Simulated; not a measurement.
{"formula": "Zr3Ti3NiSb2", "space_group": "P-62m", "property": "plasma frequency and Fermi velocity", "method": {"name": "r²SCAN", "program": "The DFT code and BoltzTraP2 26.3.1", "known_error": "In our tests on 28 metals, its plasma frequencies missed the measured ones by 13% in the median and were mostly too high, most of all in the magnets Fe and FeSn, at 1.7 and 2.6 times the measured."}, "notes": ["BoltzTraP2 interpolated the bands from 712 irreducible k-points. The sums over the Fermi surface are at 300 K, without spin–orbit coupling, averaged over magnetic domains. The plasma frequency is Drude's, unscreened. All electrons are taken to have one mean free path λ, which isn't calculated. Correlations that make electrons heavier are left out.", "These are the figures of the magnetic order that is given, and can change much with that order."], "caution": "The crystal's structure or ground state is in some doubt; see the notes after the results.", "structure": {"cell": {"a": 7.388, "c": 3.713}, "sites": [["Zr", "3f", 0.3906, 0, 0], ["Ti", "3g", 0.771, 0, 0.5], ["Ni", "1a", 0, 0, 0], ["Sb", "2d", "1/3", "2/3", 0.5]], "relaxed_in": "r²SCAN", "starting_structure": "a calculated one from the Open Quantum Materials Database"}, "values": {"plasma_frequency_eV": 1.35, "rms_fermi_velocity_1e5_m_per_s": 1.58, "resistivity_times_mean_free_path_1e-16_ohm_m2": 50.0, "lowest_plasma_frequency_eV": 1.17, "highest_plasma_frequency_eV": 1.65, "resistivity_times_mean_free_path_along_best_axis_1e-16_ohm_m2": 29.7, "resistivity_times_mean_free_path_along_worst_axis_1e-16_ohm_m2": 75.7}, "ground_state": {"method": "r²SCAN", "program": "dft", "energy_above_hull_meV_per_atom": 0, "magnetic_order": "antiferromagnetic"}, "notes_on_the_results": {"notes": ["The plasma frequency is 1.17 eV in the ab plane and 1.65 along c, with a root mean square of 1.35. On their own k-mesh, these sums have 0.54 states per eV and atom at the Fermi level.", "The resistivity times λ is 75.7 × 10⁻¹⁶ Ω m² in the ab plane and 29.7 along c, with a harmonic mean of 50.0.", "The remaining notes are on the crystal's structure and ground state.", "Only some starts reach its moments, and DFT often gives such a metal moments that the real one lacks, so this one's may not be real.", "In its magnetic order, a distortion shifts atoms by up to 0.01 Å, which is averaged out in the structure that is given."]}, "run_times": {"this_property": ["r²SCAN single point with band energies, 8 runs (18 atoms, 512 k-points, spin-polarised): from 1.9 min (bands at 48 k-points) to 6.3 min (bands at 298 k-points) on 16 vCPUs, summing to 33 min.", "BoltzTraP2, band interpolation and Boltzmann transport, 4 runs (18 atoms, 20 bands): from 5 s (110 irreducible k-points) to 11 s (712 irreducible k-points) on 4 vCPUs, summing to 28 s.", "Together these used 8.8 vCPU-hours."]}}